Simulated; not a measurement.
{"material": "amorphous SiO₂/largely crystalline HfO₂ with an oxide layer of 50% Nd and 50% Sc, at 3.6×10¹⁴ cations/cm²", "family": "thinner and thicker dipole layers between amorphous silica and largely crystalline hafnia", "design": {"dopant": "Sc", "codopant": "Nd", "share": 50, "cations": 4}, "added_cations_1e14_per_cm2": {"Nd": 1.81, "Sc": 1.81}, "method": "Learned potentials made this structure. NEP89 quenched the two films, and PET-MAD relaxed them, and then, with every mass set to 25 u, melted the middle of the stack at 5000 K, held it at 3200 K for 4.5 ps, cooled it to 1400 K in 9 ps and then to 100 K, and relaxed it. r²SCAN in our DFT code at 500 eV (PAW, Γ point, dipole correction) then relaxed it for up to 12 steps, towards 0.12 eV/Å. Atoms tagged 0 stayed where the potentials put them, and those tagged 2 moved as one body. The undoped stacks' and crystalline oxides' values were calculated beforehand in our DFT code, with the same PAW files. A threshold shift is the vacuum step of a blank, which is the same stack with a layer of HfO₂, less this stack's. The learned potential is poor for open 4f shells, so it melted La in place of Nd, and only the DFT relaxation tells the two apart. There Nd is trivalent, with its 4f electrons held in the core, so their levels are left out of the gap. The blank's layer has as many cations as this one. What HSE06 adds to the blank is taken from a blank with eight. No cell was tested for whether bonds still join the silica to the hafnia.", "check_against_measurements": "At this dose the method failed its check. With La, Al and Y, mean shifts from the blank were 0.165 V off, where predicting no shift gives 0.166, though the three came out in the measured order. From the stack with no layer, which wasn't the check's zero, they were 0.05 V off. The measured values were interpolated or scaled from other doses, and the other elements and quantities are unchecked at this one. No measured shift was compared for Nd. Measured with Sc alone, in other stacks: −0.05 V for a whole film of its oxide, with fixed charge taken out (Adachi et al., ECS Transactions 11(4), 157, 2007).", "limits": "There is no silicon channel, gate metal or fixed charge, and the layer was put at the interface by hand. The potentials have no explicit long-range electrostatics. PET-MAD's energies favour large dipoles more than r²SCAN's do, so it probably exaggerates differences between layers. The slab's free faces can set its gap. The melt's height is fixed by an assumed volume for each oxide, which the added thickness mostly repeats.", "note": "This is one small glass. Its step scatters from glass to glass by 0.6 to 1.2 V, depending on the layer, so only the mean of many is a prediction. A state's shares are as our DFT code divides it among the atoms, and another division would give other shares.", "caution": "Some of these results are doubtful; see the notes after them.", "zero_of_the_shifts": "The blank only adds HfO₂ to HfO₂, which should shift nothing, yet its vacuum step lies 0.21 ± 0.05 V from that of the stack with no layer, for an unknown cause. So the zero of these shifts is unsure by about that much, and those from the blank were mostly more negative than the measured ones.", "threshold_shift_of_all_cells_V": {"mean": -0.239, "standard_error": 0.07, "cells": 127, "mean_from_the_stack_with_no_layer": -0.028}, "r2SCAN": {"vacuum_step_hafnia_less_silica_eV": -1.076, "slab_gap_eV": 4.447, "highest_filled_state_shares": {"O": 0.96, "Si": 0.0, "Hf": 0.04, "Nd": 0.0, "Sc": 0.0}, "lowest_empty_state_shares": {"O": 0.32, "Si": 0.02, "Hf": 0.14, "Nd": 0.0, "Sc": 0.52}, "threshold_shift_V": 0.089, "largest_force_left_eV_per_angstrom": 0.117, "dopants": {"Nd": {"effective_coordination_number": 5.12, "oxygen_bond_angstrom": 2.347, "share_of_its_oxygens_on_Si": 0.75, "share_of_its_oxygens_on_Hf": 0.33}, "Sc": {"effective_coordination_number": 3.63, "oxygen_bond_angstrom": 1.996, "share_of_its_oxygens_on_Si": 0.43, "share_of_its_oxygens_on_Hf": 0.57}}, "Si_O_Si_bridges": 42, "oxygens_on_one_Si": 12, "O_O_bonds": 0}, "structure_from_the_learned_potentials": {"cell_angstrom": [10.5, 10.5, 28.0], "elements": "O O Si O O O O O O Si Si O Si Si Si O O O Si O O O Si O O O Si Si O O Si O O O Si O Si O O Si O O O O O Si O Si O Si Si O O Si Si Si O O O O O Si O O O O Si Si O O O O Hf Hf O Hf O O Hf O Hf O O Hf Hf O Hf O Hf O O O O O O Hf O O O O O Hf O Hf O O Hf Hf O O Hf O O O O O O O O O Hf O O O O Hf O O Hf Hf Hf O O Hf O Hf Hf O O O O O Hf O O O Nd O Nd O O Sc O Sc", "tags": "1000010001111101010001000001111010010001110111011001110010010001001010101112121211112221212222111111221111212121222121221211221211112222222211221111111111", "positions_angstrom": [[6.273, 0.148, 12.313], [2.27, 1.735, 8.523], [4.449, 5.534, 6.325], [8.019, 7.15, 5.332], [8.524, 3.012, 6.557], [9.994, 2.552, 11.161], [5.318, 6.712, 5.584], [0.569, 9.319, 8.773], [6.514, 10.289, 7.823], [2.909, 0.722, 9.717], [1.624, 7.327, 12.567], [5.916, 9.081, 9.982], [9.766, 2.058, 12.698], [1.405, 0.017, 12.362], [6.81, 8.898, 8.64], [7.665, 5.379, 16.869], [5.598, 1.404, 5.96], [8.345, 8.989, 9.244], [6.651, 0.181, 6.225], [6.735, 7.722, 7.53], [9.37, 0.597, 7.976], [10.443, 0.566, 12.773], [8.494, 4.187, 7.67], [1.124, 5.967, 8.448], [9.398, 8.479, 7.023], [2.342, 7.92, 7.301], [1.857, 1.486, 6.935], [9.503, 3.868, 10.343], [4.329, 0.76, 10.607], [3.087, 7.216, 13.363], [8.54, 4.602, 15.717], [7.057, 4.287, 8.37], [6.685, 1.054, 15.0], [2.818, 5.676, 6.231], [5.484, 4.293, 8.715], [3.423, 3.959, 12.434], [4.62, 2.615, 6.458], [8.17, 0.663, 5.788], [8.886, 5.684, 7.253], [4.536, 7.358, 12.592], [0.721, 6.312, 13.361], [5.149, 4.162, 10.301], [1.88, 10.378, 6.703], [5.836, 6.891, 13.357], [8.1, 4.372, 10.907], [1.347, 5.735, 10.019], [4.791, 5.529, 7.92], [3.817, 4.758, 11.09], [4.411, 8.88, 11.99], [1.972, 9.331, 7.936], [1.638, 6.504, 6.982], [0.063, 5.058, 10.652], [1.252, 8.923, 12.688], [6.73, 1.33, 13.408], [9.27, 1.555, 6.653], [6.573, 7.714, 5.91], [1.704, 7.028, 10.95], [0.367, 1.914, 6.376], [4.869, 4.063, 5.725], [8.178, 1.862, 12.933], [4.868, 2.918, 8.059], [9.285, 6.987, 6.371], [3.149, 9.836, 8.928], [5.647, 2.525, 13.13], [9.59, 3.572, 8.698], [6.321, 9.27, 5.438], [5.282, 9.992, 11.192], [9.541, 9.507, 8.279], [1.8, 0.565, 10.896], [3.066, 2.214, 6.138], [2.612, 4.72, 10.047], [0.346, 6.641, 5.98], [6.54, 7.056, 17.462], [8.393, 4.379, 18.598], [6.805, 3.15, 18.578], [3.137, 0.784, 21.13], [5.02, 2.971, 16.915], [8.386, 9.875, 20.652], [3.19, 2.007, 17.053], [6.635, 7.47, 22.665], [10.163, 1.819, 17.403], [8.326, 7.972, 17.055], [9.889, 5.502, 15.737], [6.533, 1.568, 16.99], [10.136, 6.031, 21.142], [3.132, 4.657, 22.615], [8.39, 3.366, 22.238], [1.223, 3.136, 16.933], [4.888, 8.618, 22.236], [6.643, 8.508, 18.864], [1.388, 7.147, 20.849], [4.885, 1.902, 20.845], [4.887, 7.149, 20.847], [3.134, 9.907, 22.598], [10.267, 0.52, 18.995], [8.438, 9.555, 18.488], [3.146, 3.345, 18.577], [6.647, 5.753, 19.061], [1.314, 0.53, 16.772], [8.49, 0.574, 17.13], [10.135, 7.469, 22.664], [3.137, 6.03, 21.142], [3.084, 0.597, 18.912], [1.316, 4.524, 18.499], [10.315, 8.648, 15.28], [10.078, 3.195, 18.862], [6.636, 6.034, 21.139], [5.001, 4.275, 18.503], [10.14, 2.217, 22.658], [8.739, 3.197, 16.607], [8.387, 8.621, 22.236], [1.612, 5.918, 16.918], [8.392, 4.626, 20.659], [1.391, 1.901, 20.84], [1.382, 9.873, 20.651], [10.099, 5.75, 18.842], [6.639, 9.913, 22.608], [4.915, 8.248, 17.019], [4.892, 9.874, 20.652], [10.141, 4.659, 22.616], [4.886, 9.702, 18.528], [3.137, 2.214, 22.665], [10.318, 8.555, 18.422], [4.836, 5.75, 17.139], [4.882, 4.623, 20.659], [4.886, 3.366, 22.24], [1.886, 8.468, 16.713], [6.637, 4.66, 22.61], [3.259, 7.058, 17.502], [10.332, 7.341, 16.726], [1.508, 9.73, 18.513], [3.052, 5.798, 19.062], [8.385, 7.15, 20.847], [10.138, 0.782, 21.132], [6.636, 2.22, 22.661], [1.387, 8.617, 22.236], [6.636, 0.784, 21.133], [3.139, 7.467, 22.668], [10.136, 9.911, 22.607], [8.388, 1.901, 20.845], [7.801, 4.416, 14.362], [6.578, 0.49, 18.848], [1.389, 3.366, 22.238], [1.387, 4.622, 20.656], [4.747, 0.504, 16.96], [4.398, 6.242, 11.371], [6.655, 4.758, 12.534], [2.463, 0.485, 13.508], [1.37, 4.532, 14.637], [3.078, 2.676, 15.127], [10.482, 2.991, 13.791], [1.375, 9.662, 15.15], [3.153, 8.515, 18.914], [3.697, 2.192, 13.39]]}, "structure_after_r2SCAN": {"cell_angstrom": [10.5, 10.5, 28.0], "elements": "O O Si O O O O O O Si Si O Si Si Si O O O Si O O O Si O O O Si Si O O Si O O O Si O Si O O Si O O O O O Si O Si O Si Si O O Si Si Si O O O O O Si O O O O Si Si O O O O Hf Hf O Hf O O Hf O Hf O O Hf Hf O Hf O Hf O O O O O O Hf O O O O O Hf O Hf O O Hf Hf O O Hf O O O O O O O O O Hf O O O O Hf O O Hf Hf Hf O O Hf O Hf Hf O O O O O Hf O O O Nd O Nd O O Sc O Sc", "tags": "1000010001111101010001000001111010010001110111011001110010010001001010101112121211112221212222111111221111212121222121221211221211112222222211221111111111", "positions_angstrom": [[6.296, 0.222, 12.191], [2.27, 1.735, 8.523], [4.449, 5.534, 6.325], [8.019, 7.15, 5.332], [8.524, 3.012, 6.557], [10.122, 2.653, 11.175], [5.318, 6.712, 5.584], [0.569, 9.319, 8.773], [6.514, 10.289, 7.823], [2.926, 0.74, 9.674], [1.638, 7.381, 12.484], [5.892, 9.069, 9.96], [9.849, 2.112, 12.686], [1.462, 0.072, 12.248], [6.81, 8.898, 8.64], [7.647, 5.536, 16.454], [5.598, 1.404, 5.96], [8.341, 8.998, 9.244], [6.651, 0.181, 6.225], [6.735, 7.722, 7.53], [9.37, 0.597, 7.976], [10.542, 0.62, 12.774], [8.494, 4.187, 7.67], [1.124, 5.967, 8.448], [9.398, 8.479, 7.023], [2.342, 7.92, 7.301], [1.857, 1.486, 6.935], [9.522, 3.91, 10.336], [4.324, 0.799, 10.571], [3.086, 7.251, 13.304], [8.594, 4.732, 15.382], [7.057, 4.287, 8.37], [6.672, 1.224, 14.779], [2.818, 5.676, 6.231], [5.484, 4.293, 8.715], [3.384, 4.076, 12.392], [4.62, 2.615, 6.458], [8.17, 0.663, 5.788], [8.886, 5.684, 7.253], [4.54, 7.421, 12.56], [0.71, 6.368, 13.226], [5.136, 4.196, 10.294], [1.88, 10.378, 6.703], [5.826, 6.951, 13.338], [8.099, 4.387, 10.84], [1.353, 5.769, 10.008], [4.791, 5.529, 7.92], [3.808, 4.842, 11.043], [4.416, 8.942, 11.975], [1.972, 9.331, 7.936], [1.638, 6.504, 6.982], [0.046, 5.137, 10.629], [1.308, 8.986, 12.562], [6.781, 1.454, 13.201], [9.27, 1.555, 6.653], [6.573, 7.714, 5.91], [1.764, 7.082, 10.872], [0.367, 1.914, 6.376], [4.869, 4.063, 5.725], [8.269, 1.844, 12.777], [4.868, 2.918, 8.059], [9.285, 6.987, 6.371], [3.149, 9.836, 8.928], [5.737, 2.672, 12.851], [9.59, 3.572, 8.698], [6.321, 9.27, 5.438], [5.281, 10.026, 11.142], [9.541, 9.507, 8.279], [1.766, 0.63, 10.787], [3.066, 2.214, 6.138], [2.612, 4.746, 10.005], [0.346, 6.641, 5.98], [6.604, 7.277, 17.042], [8.456, 4.623, 18.227], [6.865, 3.402, 18.291], [3.208, 1.035, 20.752], [5.09, 3.196, 16.599], [8.458, 10.127, 20.273], [3.28, 2.198, 16.787], [6.707, 7.722, 22.286], [10.214, 2.025, 17.035], [8.42, 8.119, 16.727], [9.973, 5.563, 15.53], [6.626, 1.819, 16.729], [10.208, 6.283, 20.763], [3.204, 4.909, 22.237], [8.461, 3.618, 21.86], [1.31, 3.323, 16.623], [4.959, 8.87, 21.857], [6.709, 8.743, 18.457], [1.459, 7.399, 20.471], [4.956, 2.153, 20.466], [4.958, 7.401, 20.468], [3.206, 10.159, 22.22], [10.337, 0.752, 18.631], [8.521, 9.737, 18.129], [3.223, 3.588, 18.253], [6.73, 6.018, 18.675], [1.35, 0.726, 16.438], [8.558, 0.742, 16.784], [10.206, 7.721, 22.286], [3.208, 6.282, 20.763], [3.126, 0.835, 18.55], [1.395, 4.734, 18.141], [10.326, 8.751, 14.974], [10.128, 3.433, 18.482], [6.707, 6.285, 20.76], [5.075, 4.528, 18.146], [10.212, 2.468, 22.28], [8.693, 3.33, 16.296], [8.458, 8.873, 21.858], [1.734, 6.065, 16.526], [8.463, 4.877, 20.28], [1.462, 2.153, 20.461], [1.453, 10.124, 20.273], [10.173, 6.003, 18.448], [6.71, 10.165, 22.229], [4.977, 8.477, 16.633], [4.963, 10.126, 20.274], [10.213, 4.911, 22.237], [4.962, 9.906, 18.164], [3.208, 2.465, 22.286], [10.388, 8.767, 18.088], [4.901, 5.967, 16.758], [4.953, 4.875, 20.281], [4.957, 3.618, 21.861], [1.915, 8.645, 16.392], [6.708, 4.912, 22.231], [3.336, 7.28, 17.122], [10.403, 7.469, 16.429], [1.567, 9.939, 18.163], [3.124, 6.044, 18.687], [8.456, 7.402, 20.469], [10.21, 1.034, 20.753], [6.708, 2.471, 22.282], [1.458, 8.868, 21.858], [6.708, 1.036, 20.754], [3.21, 7.719, 22.289], [10.207, 10.163, 22.228], [8.459, 2.152, 20.466], [7.982, 4.517, 13.972], [6.645, 0.73, 18.523], [1.461, 3.617, 21.859], [1.458, 4.873, 20.278], [4.817, 0.734, 16.649], [4.436, 6.309, 11.321], [6.605, 4.898, 12.371], [2.578, 0.53, 13.336], [1.463, 4.599, 14.455], [3.146, 2.815, 14.843], [10.513, 2.985, 13.852], [1.341, 9.844, 14.882], [3.234, 8.744, 18.542], [3.79, 2.25, 13.168]]}, "notes_on_the_results": {"known_limit": "Where our DFT code holds a lanthanide's 4f shell in the core, it uses pslibrary's PAW files with an added f projector. That projector was set by agreement with VASP, so a repeat in VASP isn't wholly independent. "}, "run_times": ["melt and quench of 2 cells with the learned potential PET-MAD, 64 runs (154 atoms): 2,997 to 4,966 s each on 4 vCPUs (AMD EPYC, Intel Xeon).", "r²SCAN relaxation in our DFT code, 128 runs (154 atoms): 98 to 805 s each on 16 vCPUs (AMD EPYC, Intel Xeon).", "HSE06 single point in our DFT code, 4 runs (154 atoms): 372 to 585 s each on 16 vCPUs (AMD EPYC)."]}